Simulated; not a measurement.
{"formula": "KIO2Cl2", "space_group": "Cmcm", "property": "refractive index and optical absorption", "method": {"name": "r²SCAN+rVV10 by independent particles, moved to HSE06's gap, without excitons, local fields, phonons or spin–orbit coupling", "program": "dft", "known_error": "In our tests on 54 crystals with direct gaps over 1.2 eV, it missed the refractive index measured below the gap by 3% on average, while Abbe numbers were about a quarter too high, and absorption near the edge was often only half the measured."}, "notes": ["Local fields, which are strong in a molecule or a molecular ion, would lower the index most along its bonds, and can halve the birefringence. If p, d or f levels of I form a band edge, spin–orbit coupling mixes them, which can brighten a weak or forbidden transition, though not one that parity forbids.", "Coordinates of k are in the reciprocal axes of the conventional cell.", "The remaining notes are on the crystal's structure and ground state.", "The gap of a halide in r²SCAN+rVV10 is typically 25 to 35% too narrow, by our tests."], "caution": "Some of these results are doubtful; see the notes after them.", "values": {"refractive_index_at_long_wavelengths": 1.84, "electronic_permittivity": 3.38, "refractive_index_at_589_nm": 1.9, "refractive_index_at_589_nm_by_polarisation": {"along a": 2.19, "along b": 1.66, "along c": 1.81}, "birefringence_at_long_wavelengths": 0.449, "birefringence_at_589_nm": 0.527, "abbe_number": 19, "onset_of_direct_absorption_at_1_per_μm_eV": 4.58, "onset_above_band_gap_eV": 0.06, "onset_of_direct_absorption_at_10_per_μm_eV": 4.59, "direct_absorption_at_589_nm_per_μm": 0, "efficiency_of_an_ideal_solar_cell_0.5_μm_thick_by_direct_absorption_percent": 0.0}, "structure": {"cell": {"a": 9.764, "b": 7.912, "c": 7.811}, "sites": [["K", "4a", 0, 0, 0], ["I", "4c", 0, 0.4658, 0.25], ["Cl", "8g", 0.2403, 0.9947, 0.25], ["O", "8f", 0, 0.3252, 0.0714]], "relaxed_in": "r²SCAN+rVV10", "starting_structure": "a calculated one from the Open Quantum Materials Database"}, "ground_state": {"method": "r²SCAN+rVV10", "program": "dft", "energy_above_hull_meV_per_atom": 56, "magnetic_order": "none"}, "notes_on_the_results": {"notes": ["Every transition is moved up by 0.80 eV, which makes the least direct gap 4.58 eV, as in HSE06. The band gap in HSE06 is 4.52 eV, and without phonons nothing is absorbed between the two.", "The transition across r²SCAN+rVV10's least direct gap, at a point near k = (0.48, 0.04, 0.24), is weak: its Kane energy 2|p|²/m is 0.39 eV, as a mean over polarisations (1.1 along a, 0.06 along b and 0.00 along c). Several states lie at each end, and the Kane energy is summed over those at one end. The first transition at that point whose mean Kane energy is 1 eV or more lies 0.49 eV higher. But absorption is strong just above that gap, so the transition across the least direct gap doesn't describe the edge.", "The polarisations' onsets lie close together: their spread, from where one reaches 1 per μm to where all do, is 0.04 eV.", "Up to 12 eV, the mean ε₂, smoothed by 0.1 eV, has peaks of 7.1 at 5.0 eV, 7.1 at 6.3 eV, 2.4 at 7.4 eV and 3.9 at 10.9 eV.", "Spin–orbit coupling, which is left out, narrows the least direct gap by 0.06 eV, and may move the onsets by as much.", "The onsets share the error of HSE06's gap. In our tests on crystals other than halides to which it gave 4 to 6 eV, HSE06 missed 14 measured band gaps by 0.4 eV on average, nearly always too narrow, and 28 edges of absorption by as much, either way."]}, "run_times": {"this_property": ["HSE06 single point with band energies (12 atoms, 3×3×3 k-mesh, bands at 8 k-points): 21 s on 16 vCPUs (Intel Xeon).", "r²SCAN+rVV10 single point with independent-particle optics (12 atoms, 60 k-points, 30-point k-mesh for the optics, 108 bands, k·p interpolation between the k-points): 79 s on 4 vCPUs (Intel Xeon).", "r²SCAN+rVV10 single point with independent-particle optics (12 atoms, 60 k-points, 1 k-point for the optics, 28 empty bands): 35 s on 4 vCPUs (Intel Xeon).", "Together these used 13 vCPU-minutes."]}}